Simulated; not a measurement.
{"formula": "Ba2Pd6AlGe", "space_group": "C2/m", "property": "plasma frequency and Fermi velocity", "method": {"name": "r²SCAN", "program": "The DFT code and BoltzTraP2 26.3.1", "known_error": "In our tests on 28 metals, its plasma frequencies missed the measured ones by 13% in the median and were mostly too high, most of all in the magnets Fe and FeSn, at 1.7 and 2.6 times the measured."}, "notes": ["BoltzTraP2 interpolated the bands from 2114 irreducible k-points. The sums over the Fermi surface are at 300 K, without spin–orbit coupling. The plasma frequency is Drude's, unscreened. All electrons are taken to have one mean free path λ, which isn't calculated. Correlations that make electrons heavier are left out."], "values": {"plasma_frequency_eV": 2.96, "rms_fermi_velocity_1e5_m_per_s": 4.41, "resistivity_times_mean_free_path_1e-16_ohm_m2": 27.9, "lowest_plasma_frequency_eV": 2.51, "highest_plasma_frequency_eV": 3.35, "resistivity_times_mean_free_path_along_best_axis_1e-16_ohm_m2": 21.7, "resistivity_times_mean_free_path_along_worst_axis_1e-16_ohm_m2": 35.4}, "structure": {"cell": {"a": 12.306, "b": 5.777, "c": 8.098, "beta": 130.49}, "sites": [["Ba", "4i", 0.2527, 0, 0.806], ["Pd", "4i", 0.2485, 0, 0.3664], ["Pd", "8j", 0.0317, 0.2441, 0.287], ["Al", "2a", 0, 0, 0], ["Ge", "2d", 0, 0.5, 0.5]], "relaxed_in": "r²SCAN", "starting_structure": "a calculated one from the Alexandria database"}, "ground_state": {"method": "r²SCAN", "program": "dft", "energy_above_hull_meV_per_atom": 73, "magnetic_order": "none"}, "notes_on_the_results": {"notes": ["The plasma frequency is 3.35 eV at 6° from a, 2.96 along b and 2.51 at 6° from the normal to the ab plane, with a root mean square of 2.96. On their own k-mesh, these sums have 0.38 states per eV and atom at the Fermi level.", "The resistivity times λ is 21.7 × 10⁻¹⁶ Ω m² at 4° from a, 30.0 along b and 35.4 at 4° from the normal to the ab plane, with a harmonic mean of 27.9."]}, "run_times": {"this_property": ["r²SCAN single point with band energies, 8 runs (10 atoms, 200 k-points): from 14 s (bands at 106 k-points) to 42 s (bands at 1,057 k-points) on 16 vCPUs (AMD EPYC), summing to 3.5 min.", "BoltzTraP2, band interpolation and Boltzmann transport, 4 runs (10 atoms): from 3 s (3 bands, 106 irreducible k-points) to 17 s (4 bands, 2,114 irreducible k-points) on 4 vCPUs (AMD EPYC), summing to 27 s.", "Together these used 59 vCPU-minutes."]}}